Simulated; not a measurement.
{"formula": "Sr4AlNbO8", "space_group": "P2_1/c", "property": "point defect", "of": {"defect": "W on Nb's site"}, "method": {"name": "r²SCAN supercell at one k-point, searched from several starting structures in PBEsol, relaxed in VASP, given its energies by single points in our DFT code, corrected for its size, and set against HSE06's band edges", "program": "VASP 6.6.1 for the supercells' structures, with our DFT code for their energies, our DFT code for the band edges and the permittivity, our DFT code for the search for higher spins, and pydefect 0.10.1 for the correction", "known_error": "Twenty donors' levels were 0.15 eV from measured ones on average, but the seven deeper than 0.1 eV were 0.4 off and the worst 1.4; formation energies were 0.5 eV off for Schottky and Frenkel pairs, nearly all in halides, and a like calculation of neutral oxygen vacancies was 0.8 eV off. All those tests but the oxygen vacancies' had VASP's energies for the supercells, and not our DFT code's. For those energies the cells weren't relaxed again in our DFT code, which would usually change the energies only slightly. A capture's relaxation and emission peak are more sensitive to that."}, "notes": ["Charges from +1 to −1 were calculated, in a supercell of 112 atoms whose images lie 9.2 Å apart. There, at one mean-value k-point, away from Γ, VASP relaxed ten defect structures with PBEsol, and then, with r²SCAN, the best at each charge that the defect held. A relaxation stops, often at its first step in the second functional, once it is predicted to gain under 4 meV more in the first or 8 meV in the second, and that gain is counted. One that runs out of steps may have up to 50 meV left. The size correction (after Kumagai and Oba) uses a static permittivity of 16 to 43 by axis.", "Where W has a partly filled d or f shell, its levels are less sure, since r²SCAN misplaces such a shell.", "Spin–orbit coupling is left out, though it is strong in the 5d shell of W, so any level or spin that involves that shell is less sure.", "The remaining notes are on the crystal's structure and ground state.", "In a wide-gap oxide of Ti, V, Nb, Ta, Mo or W, the gap in r²SCAN is typically 0 to 15% below the measured edge of absorption, by our tests."], "caution": "Some of these results are doubtful; see the notes after them.", "structure": {"cell": {"a": 7.175, "b": 5.821, "c": 19.715, "beta": 97.55}, "sites": [["Sr", "4e", 0.0019, 0.2499, 0.3651], ["Sr", "4e", 0.2115, 0.2205, 0.5463], ["Sr", "4e", 0.3611, 0.7162, 0.7906], ["Sr", "4e", 0.4738, 0.7516, 0.0966], ["Al", "4e", 0.2321, 0.7163, 0.4428], ["Nb", "4e", 0.1609, 0.2406, 0.7111], ["O", "4e", 0.0026, 0.5108, 0.7442], ["O", "4e", 0.049, 0.7099, 0.8747], ["O", "4e", 0.1604, 0.699, 0.0219], ["O", "4e", 0.2526, 0.0844, 0.9431], ["O", "4e", 0.2885, 0.0333, 0.1617], ["O", "4e", 0.2964, 0.5097, 0.1786], ["O", "4e", 0.3212, 0.2239, 0.2948], ["O", "4e", 0.439, 0.6589, 0.9216]], "relaxed_in": "r²SCAN", "starting_structure": "a calculated one from the Materials Project"}, "values": {"host_band_gap_eV": 4.61, "stable_charges": [1, 0, -1], "transition_levels": [{"charges": "+1/0", "above_valence_band_eV": 3.77, "below_conduction_band_eV": 0.83}, {"charges": "0/-1", "above_valence_band_eV": 4.22, "below_conduction_band_eV": 0.39}], "formation_energy_with_fermi_level_at_valence_band_top_eV": {"+1": -3.29, "0": 0.49, "-1": 4.71}, "formation_energy_with_fermi_level_in_mid_gap_eV": -0.98, "growth_for_these_energies": {"favours_the_defect": "most", "chemical_potentials_from_elements_at_0_K_eV": {"W": 0.0, "Nb": -2.24}, "in_equilibrium_with": ["elemental W", "solid SrO from the Materials Project", "solid Sr₂AlNbO₆ from the Materials Project", "solid Sr₁₀Al₆O₁₉ from the Materials Project", "solid Sr₃WO₆ from the Materials Project"]}, "unpaired_electrons": {"+1": 0, "0": 1, "-1": null}, "capture_of_a_carrier": {"charge_before": 0, "captures": "hole", "zero_phonon_line_eV": 3.77, "relaxation_energy_eV": 0.77, "mean_phonon_energy_meV": 73, "huang_rhys_factor": 10.6, "classical_barrier_to_nonradiative_capture_eV": 2.94, "emission_peak_if_radiative_eV": 3.01, "emission_width_at_300_K_eV": 0.59}}, "ground_state": {"method": "r²SCAN", "program": "our DFT code", "energy_above_hull_meV_per_atom": 5, "magnetic_order": "none"}, "notes_on_the_results": {"notes": ["Aligned by the mean electrostatic potential, HSE06's valence-band top lies 0.76 eV below r²SCAN's, and its conduction-band bottom 0.30 eV above r²SCAN's, whose gap is 3.54 eV with the supercell's settings. Unless it is said below, a deep level stays put while those edges move, so its depth changes by that edge's shift.", "The formation energies and levels are from single points in our DFT code with r²SCAN, at the same k-point, on the structures that VASP relaxed: the perfect cell's and the defect's at charges of +1, 0 and −1. The elements' energies are our DFT code's too, as the chemical potentials are. The structures, the spins, the orbitals that decide which states count and the relaxation that follows a capture are VASP's. So are r²SCAN's own gap and band edges above, and the energy by which the perfect crystal traps a carrier, which therefore compares only roughly with the energies here.", "At a charge of +1, it has 6 O at 1.84 to 2.05 Å, where Nb had 6 O at 1.89 to 2.12 Å. At a charge of 0, with one unpaired electron and 51% of the atoms' spin on one W, it has 6 O at 1.84 to 2.04 Å, where Nb had 6 O at 1.89 to 2.12 Å. At a charge of −1, with two unpaired electrons and 55% of the atoms' spin on one W, it has 6 O at 1.92 to 2.10 Å, where Nb had 6 O at 1.89 to 2.12 Å.", "These energies put the crystal 5 meV per atom above its competing phases of other formulas, which is within the functional's error, so it is taken as level with them, which narrows the chemical potentials' range or fixes them.", "Where a closed shell's last filled and first empty orbitals lay close in energy and were at least partly localised, our DFT code relaxed it in r²SCAN both without spin and as a triplet. For the charge of −1, where they lay 0.04 eV apart, the triplet was then relaxed in VASP too, and there it lies 0.06 eV lower than the closed shell, and so takes its place. So the spin at −1 is unsure in r²SCAN. No state with opposed spins and no net moment was sought.", "At a charge of 0 the defect can capture a hole from the valence-band top, which frees 3.77 eV. The atoms then move, by 2.4 amu^½ Å in mass-weighted distance, and give 0.77 eV to phonons, so the emission peaks at 3.01 eV. Of that relaxation, 0.30 eV is the correction for the cell's size, mostly for the ions' polarisation beyond it. The motion and its forces are only those within the cell. By the forces that set off that motion, the phonons' mean energy is 73 meV, and so the Huang–Rhys factor is 11. That makes the band 0.56 eV wide at half its height in the cold, and 0.59 eV at 300 K. The two states' parabolas cross 2.9 eV up, which is the classical barrier to capture without light. Any error in HSE06's gap passes into these energies. Stiff modes rule the phonons' mean energy, so the Huang–Rhys factor is a lower bound. This isn't the light of a transition within W's own d or f shells, which wasn't calculated. The hole is taken from its band's edge, though by this method it first traps itself in this crystal, by 0.84 eV, which would lower the zero-phonon line by as much. In our tests in GaN, this method's emission peaks were 0.15 to 0.9 eV too low.", "O₂ is taken as no richer than at 1000 K and 1 bar, and all else is at 0 K. With the Fermi level less than 3.29 eV above the valence-band top its energy is below zero, so it would form until it had pushed the Fermi level back.", "By this method, the last electron at a charge of −1 is bound hardly more deeply, if at all, than one that traps itself in the perfect crystal, which gains 0.65 eV with its self-interaction avoided. So it may belong or pass to the host, and that charge may not be stable. Each charge's spin was chosen at a k-point that splits degenerate levels, and in PBEsol unless another came close there or a triplet was run as above, so a higher one may be the true one. Only the nearest neighbours are listed, so longer bonds may be left out. In such a compound of Nb, HSE06's gap may be too wide as well as too narrow, and the levels' depths err with it. The edges' error also passes into the formation energies of charged states, and of those with a shallow or localised carrier."]}, "run_times": {"this_property": ["Our DFT code, r²SCAN single point (56 atoms, 12 k-points): 9 s on 16 vCPUs (AMD EPYC).", "Our DFT code, HSE06 single point with band energies (56 atoms, 8 k-points, bands at 1 k-point): 3.5 min on 32 vCPUs (Intel Xeon).", "Our DFT code, r²SCAN single point with band energies (56 atoms, 24 k-points, bands at 4 k-points): 17 s on 16 vCPUs (AMD EPYC).", "Our DFT code, r²SCAN DFPT Γ-point phonons, permittivity and Born charges with their ground state (56 atoms, 12 k-points, further k-points of its own for the field's response): 4.1 min on 16 vCPUs (AMD EPYC).", "pydefect, finite-size charge corrections, 14 runs: 2 to 3 s each on 4 vCPUs, summing to 36 s.", "Our DFT code, r²SCAN relaxation of a supercell's atoms, to compare its spins (112 atoms, 1 k-point, 4 steps): 10 min on 4 vCPUs (Intel Xeon).", "Our DFT code, r²SCAN relaxation of a supercell's atoms, to compare its spins (112 atoms, 1 k-point, spin-polarised, 9 steps): 15 min on 16 vCPUs (Intel Xeon).", "Our DFT code, r²SCAN single point, 4 runs (112 atoms, 1 k-point): from 19 s to 3.4 min (charged cell) on 4 vCPUs (Intel Xeon), summing to 8.2 min.", "Its runs, timed or not, include those on the perfect crystal, and any on an element, but not those behind its hull of competing phases."]}}